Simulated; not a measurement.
{"formula": "Co6Ge2B", "space_group": "Amm2", "property": "orbital make-up of the electronic states", "method": {"name": "r²SCAN, with Löwdin's projections of the states", "program": "our DFT code", "known_error": "In our tests on 61 crystals, our DFT code and VASP agreed within 0.05 eV on a centre and 1 point on a share nine times in ten, but another choice of orbitals often changes a share by 10 to 60% of itself, and typically moves a centre by 0.1 eV, or by 0.3 for an early metal's d and 0.7 for a metal's p."}, "notes": ["Our DFT code projects the states on free atoms' orbitals, made orthogonal by Löwdin's method, and our own script averages over energy, so counts and shares are approximate.", "A shell's centre is the mean energy of the middle 80% of its filled states, over all its element's atoms, and its marks are the means around their 10% and 90% points. Its count includes its share of the bonds, so a formally empty shell has one too.", "Energies are from the Fermi level, and states are counted down to −12 eV, or −17 for Ge 4s, Ge 4p and B 2p. A shell may have gaps between its marks, so its centre is a mean and needn't be a level. Weight in a distant band can pull a mark far out, and the centre too.", "Densities of states are of both spins, and are converged to about 5%, except beside narrow peaks and in dips. Those at the Fermi level are averaged over about 0.1 eV, so beside a steep edge they take in its tail.", "The rest of the states lies in shells that aren't named, such as most elements' outer s, or in no orbital, as between the atoms. Most metals' empty p shells aren't projected on, so their neighbours' counts and shares take in part of that weight.", "The remaining notes are on the crystal's structure and ground state.", "r²SCAN puts the magnetic metals Cr, Fe and Co too low in energy beside many of their compounds, so one that has been made can seem unstable, most of all where that element is among its competing phases.", "r²SCAN can give a metal moments that are too large, or that the real one lacks, and can choose the wrong order."], "values": {"filled_shells": {"Co 3d": {"electrons_per_atom": 7.9, "centre_eV": -2.48, "lower_mark_eV": -4.8, "upper_mark_eV": -0.7}, "Ge 4s": {"electrons_per_atom": 1.4, "centre_eV": -10.21, "lower_mark_eV": -12.5, "upper_mark_eV": -5.1}, "Ge 4p": {"electrons_per_atom": 3.1, "centre_eV": -4.93, "lower_mark_eV": -8.3, "upper_mark_eV": -1.9}, "B 2p": {"electrons_per_atom": 2.8, "centre_eV": -4.84, "lower_mark_eV": -7.2, "upper_mark_eV": -2.1}}, "states_at_the_fermi_level_per_eV_per_atom": 0.58, "mean_states_per_eV_per_atom_in_ranges_from_the_fermi_level": {"−1.5 to 0 eV": 0.97, "−0.3 to 0 eV": 0.64, "0 to 0.3 eV": 0.68, "0 to 1.5 eV": 0.64}, "shares_at_the_fermi_level_percent": {"Co 3d": 88, "Ge 4p": 4, "B 2p": 3, "Ge 4s": 1, "the rest": 4}, "states_at_the_fermi_level_per_eV_per_atom_of_its_element": {"Co 3d": 0.76, "Ge 4s": 0.028, "Ge 4p": 0.11, "B 2p": 0.15}}, "structure": {"cell": {"a": 2.784, "b": 11.089, "c": 6.23}, "sites": [["Co", "2a", 0, 0, 0], ["Co", "2b", 0.5, 0, 0.3575], ["Co", "4d", 0, 0.1171, 0.6361], ["Co", "4e", 0.5, 0.1836, 0.9554], ["Ge", "4d", 0, 0.1739, 0.2664], ["B", "2b", 0.5, 0, 0.7532]], "relaxed_in": "r²SCAN", "starting_structure": "a calculated one from the Open Quantum Materials Database"}, "ground_state": {"method": "r²SCAN", "program": "our DFT code", "energy_above_hull_meV_per_atom": 84, "magnetic_order": "antiferromagnetic"}, "notes_on_the_results": {"notes": ["Within 1.5 eV of the Fermi level the density of states, per eV and atom and averaged over about 0.1 eV, is highest (1.65) at the lower end of that range. Within 1.5 eV of the Fermi level it is lowest (0.26) at +1.35 eV.", "The remaining notes are on the crystal's structure and ground state.", "The crystal's relaxation began in space group P-62m with 9 atoms in the primitive cell, and didn't keep that symmetry."]}, "run_times": {"this_property": ["Our DFT code, r²SCAN single point with density of states (18 atoms, 312 k-points, 1,518-point k-mesh for the density of states, spin-polarised): 5.6 min on 16 vCPUs (AMD EPYC)."]}}